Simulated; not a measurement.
{"formula": "Pd2VTe4", "space_group": "C2/m", "property": "Bader charges", "method": {"name": "r²SCAN, with Bader's analysis of the density", "program": "our DFT code", "known_error": "In our tests on over 100 crystals, our DFT code's and VASP's mean charges of an element differed by 0.01 e in the median, and by about 0.3 e at most, in perchlorates, where our DFT code's match a calculation with all the electrons."}, "notes": ["Sites are numbered by element in the order of the structure's list, and are given only where an element's atoms differ by 0.05 e or more.", "A Bader charge is not an oxidation state: in a salt it's usually smaller, and in an alloy it also counts how the atoms share the space.", "Our own script averages the atoms' charges, and gives any maximum of the density on a bond between two like atoms of a non-metal or metalloid to those atoms.", "Electrons between the atoms, as in an electride, count as an atom's unless the density has a maximum there.", "The values leave out spin–orbit coupling.", "The remaining notes are on the crystal's structure and ground state.", "r²SCAN can give a metal moments that are too large, or that the real one lacks, and can choose the wrong order."], "structure": {"cell": {"a": 13.248, "b": 4.109, "c": 7.056, "beta": 120.3}, "sites": [["Pd", "4i", 0.2586, 0, 0.2803], ["V", "2a", 0, 0, 0], ["Te", "4i", 0.1186, 0, 0.4516], ["Te", "4i", 0.3751, 0, 0.0423]], "relaxed_in": "r²SCAN", "starting_structure": "a calculated one from the Alexandria database"}, "values": {"mean_charges_e": {"Pd": -0.15, "V": 1.1, "Te": -0.2}, "charges_of_unlike_sites_e": {"Te1": -0.05, "Te2": -0.35}, "mean_basin_volumes_Å3": {"Pd": 18.6, "V": 11.6, "Te": 29.2}}, "ground_state": {"method": "r²SCAN", "program": "our DFT code", "energy_above_hull_meV_per_atom": 54, "magnetic_order": "antiferromagnetic"}, "run_times": {"this_property": ["Our DFT code, r²SCAN single point with Bader charges (14 atoms, 270 k-points, spin-polarised): 56 s on 16 vCPUs (AMD EPYC)."]}}